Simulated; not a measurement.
{"formula": "Y3MgAlS7", "space_group": "P6_3", "property": "Seebeck coefficient against doping and temperature", "of": {"carriers": "electrons"}, "method": {"name": "Boltzmann equation at a constant relaxation time, on HSE06's bands with spin–orbit coupling, as our own script fitted them to its levels and r²SCAN's", "program": "The DFT code and BoltzTraP2 26.3.1", "known_error": "In our only tests with gaps over 1 eV in r²SCAN, on three oxides and TiCoSb, whose gaps reach 2.2 eV, it fell short of all 14 measured coefficients, typically by a third. Our checks add no k-points between the lines that a note describes, so a value can occasionally be off by several times what they show, above all where many bands cross near an edge, as in a supercell."}, "notes": ["Each mass is that of one parabolic band with as many electrons and the same conductivity or Seebeck coefficient.", "The values without an axis are for grains of all orientations side by side.", "While one sign of carrier conducts, the coefficient depends on how the relaxation time changes with energy, and not on its length. The second set of values has scattering in proportion to the density of states, which in doped crystals missed measurements by more, nearly always falling short, and sometimes had the wrong sign.", "The highest power factor is sought among the dopings of 10¹⁷ to 10²¹ per cm³ that give the coefficient the carriers' own sign, and leave the Fermi level within 0.5 eV of the gap.", "Doping only moves the Fermi level in the static crystal's bands, which is crude at 10²¹ per cm³. Phonon drag and polarons are left out, and whether the crystal can be so doped or so heated isn't calculated.", "The remaining notes are on the crystal's structure and ground state.", "The gap in r²SCAN is typically 20 to 30% too narrow, by our tests."], "structure": {"cell": {"a": 9.7, "c": 6.163}, "sites": [["Y", "6c", 0.1521, 0.3811, 0], ["Mg", "2a", 0, 0, 0.3305], ["Al", "2b", "1/3", "2/3", 0.4237], ["S", "2b", "1/3", "2/3", 0.7867], ["S", "6c", 0.0937, 0.5734, 0.2677], ["S", "6c", 0.1054, 0.2428, 0.5907]], "relaxed_in": "r²SCAN", "starting_structure": "a guess, made by putting other elements into another crystal's structure, and relaxing or resizing it with learned potentials"}, "values": {"net_doping_per_cm3": [1e+18, 1e+19, 1e+20, 1e+21], "seebeck_coefficient_microvolt_per_K": {"300 K": [-652, -454, -262, -86], "600 K": [-717, -519, -321, -122], "900 K": [-748, -550, -351, -153]}, "seebeck_coefficient_with_scattering_by_density_of_states_microvolt_per_K": {"300 K": [-584, -387, -205, -81], "600 K": [-687, -489, -294, -108], "900 K": [-725, -527, -329, -132]}, "seebeck_coefficient_by_axis_microvolt_per_K": {"a": {"300 K": [-624, -426, -230, -42], "600 K": [-690, -491, -294, -107], "900 K": [-742, -543, -346, -161]}, "c": {"300 K": [-668, -470, -279, -99], "600 K": [-728, -529, -331, -126], "900 K": [-751, -552, -353, -150]}}, "conductivity_over_relaxation_time_1e18_per_ohm_m_s": {"300 K": [0.016, 0.16, 1.5, 13], "600 K": [0.012, 0.12, 1.2, 11], "900 K": [0.0098, 0.098, 0.97, 8.4]}, "conductivity_over_relaxation_time_by_axis_1e18_per_ohm_m_s": {"a": {"300 K": [0.0086, 0.086, 0.81, 4.6], "600 K": [0.0052, 0.052, 0.5, 3.6], "900 K": [0.0038, 0.038, 0.37, 3.0]}, "c": {"300 K": [0.03, 0.3, 3.0, 29], "600 K": [0.027, 0.27, 2.7, 24], "900 K": [0.022, 0.22, 2.2, 19]}}, "fermi_level_above_the_conduction_band_bottom_eV": {"300 K": [-0.13, -0.07, -0.01, 0.09], "600 K": [-0.32, -0.2, -0.08, 0.07], "900 K": [-0.53, -0.35, -0.17, 0.03]}, "conductivity_mass_in_electron_masses": {"300 K": [1.8, 1.8, 1.8, 2.2], "600 K": [2.3, 2.3, 2.3, 2.7], "900 K": [2.9, 2.9, 2.9, 3.4]}, "seebeck_mass_in_electron_masses": {"300 K": [3.4, 3.4, 3.5, 3.0], "600 K": [2.8, 2.8, 2.8, 2.3], "900 K": [2.4, 2.4, 2.4, 2.1]}, "highest_power_factor_over_relaxation_time_1e10_W_per_m_K2_s": {"300 K": 14, "600 K": 19, "900 K": 21}, "doping_at_that_power_factor_per_cm3": {"300 K": 4e+20, "600 K": 5e+20, "900 K": 6e+20}, "seebeck_coefficient_at_that_power_factor_microvolt_per_K": {"300 K": -163, "600 K": -189, "900 K": -192}, "gap_of_these_bands_eV": 3.47}, "ground_state": {"method": "r²SCAN", "program": "dft", "energy_above_hull_meV_per_atom": 18, "magnetic_order": "none"}, "notes_on_the_results": {"notes": ["The bands are r²SCAN's, corrected by a fit to HSE06's own levels at 34 k-points. Near the edges the fit misses a point that is left out of it by about 5 meV, on average.", "The bands have a gap of 3.47 eV, against a gap of 2.90 eV in r²SCAN with spin–orbit coupling.", "Within 0.3 eV of their bottom, the conduction bands have minima at a point near k = (0.33, 0.33, 0.43) (4 valleys, in one spin–orbit branch), at a point near k = (0.33, 0.33, 0.42) (4 valleys, in one spin–orbit branch, 0.02 eV higher) and at H (2 valleys, 0.05 eV higher). Here k is in the reciprocal axes of the conventional cell. Valleys with a barrier of under 15 meV between them count as one. Where the coupling parts the spins, a valley that is named for a point may lie beside it. Where two bands cross, the interpolation can make the crossing look like a valley.", "The sums count the calculated bands' states within 1.2 eV of the band edges, with BoltzTraP2's limit on the Fermi function's argument (fd._FD_XMAX) set to 60. For the second set, our script finds the mean squared velocity at each energy in bins of 0.005 meV, on up to eight randomly shifted k-meshes.", "BoltzTraP2 interpolated the bands from 368 k-points that symmetry leaves distinct, and misses further points near the edges by about 3 meV. The crystal's lattice planes lie up to 8.4 Å apart, so each k-point near a band edge was put on a line of 16 across the zone, at right angles to those planes. As a check, the sums were repeated with lines of half as many, with other random shifts. That changes the given tables of Seebeck coefficients and conductivities by 1% or less, with a coefficient's size taken as at least 86 μV/K and at most 500."]}, "run_times": {"this_property": ["r²SCAN+SOC single point with band energies, 6 runs (24 atoms, 36 k-points): from 19 s (bands at 3 k-points) to 2.0 min (bands at 40 k-points) on 16 vCPUs, summing to 5.9 min.", "Gaussian-process model of a hybrid's correction to the bands, 3 runs: 1 s each on 4 vCPUs (AMD EPYC), summing to 3 s.", "HSE06+SOC single point with band energies, 4 runs (24 atoms, 12 k-points, light settings): from 5.6 min to 8.5 min (both of those: bands at 6 k-points) on 32 vCPUs (Intel Xeon), summing to 29 min.", "r²SCAN+SOC single point with band energies, 4 runs (24 atoms, 36 k-points): from 2.1 min to 3.2 min (both of those: bands at 63 k-points) on 16 vCPUs (Intel Xeon), summing to 10 min.", "BoltzTraP2, band interpolation and Boltzmann transport, 2 runs (24 atoms): 24 s (42 bands, 368 irreducible k-points) and 37 s (44 bands, 194 irreducible k-points) on 4 vCPUs (AMD EPYC).", "BoltzTraP2, band interpolation and search for valleys (24 atoms, 42 bands, 124 irreducible k-points): 3 s on 4 vCPUs (AMD EPYC).", "Together these used 20 vCPU-hours."]}}